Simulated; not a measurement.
{"title": "La dissolved in hexagonal MoC", "series": ["Guests in hexagonal MoC, on the Mo site", "La in conducting carbides, on a metal's site"], "method": "Plane-wave PAW DFT in our DFT code, in a neutral periodic cell of the ideal crystal, of fixed size, at 0 K, with no zero-point energy or spin–orbit coupling. The learned potential PET-OMat-S 1.0 proposed starting structures, and gives none of the values. r²SCAN relaxed them with quicker settings: a 2×2×2 k-mesh, a smearing of 0.2 eV, coarser grids, larger cores for a host's late metals, and plane waves that fade out around 390 eV. r²SCAN's energies are single points at those structures, on a 6×6×6 mesh (interpolated from a coarser one) with that cutoff at 450 eV and a search for lower electronic and magnetic states, and are extrapolated from a smearing of 0.1 eV to none. PBEsol, RPBE and optB86b-vdW gave single points on the coarse mesh, with spin only where r²SCAN has moments and with those structures stretched to each one's own lattice, and take r²SCAN's correction for the mesh.", "definitions": "A solution energy is that of putting one guest atom in the crystal, and is positive where that costs energy. The guest comes from double hexagonal close-packed La. A removed host atom goes to a reservoir at either of two limits. Each is where the host meets that pure element (body-centred cubic Mo; diamond) or, if that comes first, where the other element's vacancies cost nothing. Each method has its own limits, which are named as in r²SCAN. These are outer bounds, which ignore antisites, the host's other compounds and any that the guest would form. A relaxation volume is by how much the defect would swell the crystal at a fixed shape (which the bulk modulus also assumes), from the cell's pressure. The strain energy is roughly what that swelling would take off the solution energy, and hasn't been taken off. A route's highest saddle includes the making of any vacancy, and so is its activation energy in equilibrium, along its easiest direction. Routes and sites that aren't listed aren't compared, and may be lower.", "known_errors": "These solution energies haven't been checked against measurements. In compounds, activation energies were on average 51% off the measured ones, and 9 of 10 were too high. That misses our mark for the values. In tests, a final mesh 1.6 times as dense moved 9 solution energies by 0.03 eV on average (0.9% of their size, and 0.06 eV at most). Cells of twice the size moved 15 solution energies by 0.05 eV on average (1.4% of their size, and 0.19 eV at most). VASP in our DFT code's place moved 9 solution energies by 0.01 eV on average (0.3% of their size, and 0.03 eV at most).", "doubts": ["Some of these results are doubtful; see the notes after them."], "host": {"name": "hexagonal MoC", "structure": "WC type", "space_group": "P-6m2 (187)", "r²SCAN lattice constants, Å": [2.912, 2.912, 2.817], "r²SCAN bulk modulus, GPa": 365, "supercell": "128 sites, at least 11.27 Å from their images", "formation energy, eV per atom": {"r²SCAN": -0.21, "PBEsol": -0.23, "RPBE": -0.18, "optB86b-vdW": -0.23}, "r²SCAN mean Bader charges, e": {"Mo": 1.34, "C": -1.34}, "r²SCAN chemical potentials, in eV from the pure elements'": {"Mo-rich": {"Mo": 0.0, "C": -0.43}, "C-rich": {"Mo": -0.43, "C": 0.0}}}, "sites": {"on the Mo site": {"solution energy, eV": {"against pure Mo": {"r²SCAN": 6.13, "PBEsol": 6.02, "RPBE": 5.91, "optB86b-vdW": 5.86}, "Mo-rich": {"r²SCAN": 6.13, "PBEsol": 6.02, "RPBE": 5.91, "optB86b-vdW": 5.86}, "C-rich": {"r²SCAN": 5.7, "PBEsol": 5.57, "RPBE": 5.55, "optB86b-vdW": 5.41}}, "agreement": "r²SCAN, PBEsol, RPBE and optB86b-vdW put its value against pure Mo from 5.86 to 6.13 eV, a spread of 4% of r²SCAN's value.", "in r²SCAN": {"guest's nearest atoms' distances, Å": {"C": [2.4, 2.4, 2.4, 2.4, 2.4, 2.4], "Mo": [2.86, 2.86, 2.98, 2.98, 2.98, 2.98, 2.98, 2.98]}, "guest's Bader charge, e": 1.23, "guest's Bader volume, Å³": 15.3, "guest's moment, μB": 0.0, "relaxation volume, Å³": 12.2, "those distances in the perfect crystal, Å": {"C": [2.19, 2.19, 2.19, 2.19, 2.19, 2.19], "Mo": [2.82, 2.82]}, "guest's distance from the site, Å": 0.0, "largest move of a host atom, Å": 0.21, "strain energy of the fixed cell, eV": 0.13, "atoms around the guest (x y z from it, Å)": "C 1.60 -0.92 -1.53; C -1.60 -0.92 -1.53; C -1.60 -0.92 1.53; C 1.60 -0.92 1.53; C 0.00 1.84 -1.53; C 0.00 1.84 1.53; Mo 0.00 0.00 2.86; Mo 0.00 0.00 -2.86; Mo -2.98 -0.01 0.00; Mo 2.98 -0.01 0.00; Mo -1.48 2.59 0.00; Mo 1.49 2.59 0.00; Mo -1.50 -2.58 0.00; Mo 1.50 -2.58 0.00"}}}, "compared": {"Mo-rich": {"each route's highest saddle over the guest on its lowest site, eV": {"by Mo vacancies": {"r²SCAN": 7.61, "PBEsol": 8.05, "RPBE": 7.1, "optB86b-vdW": 7.74}}}, "C-rich": {"each route's highest saddle over the guest on its lowest site, eV": {"by Mo vacancies": {"r²SCAN": 7.18, "PBEsol": 7.6, "RPBE": 6.73, "optB86b-vdW": 7.29}}}}, "notes_on_the_results": {"doubts": ["The route by Mo vacancies has doubts, which its own record lists."]}, "run_times": ["r²SCAN relaxation of the perfect supercell, in our DFT code (128 atoms): 54 s on 16 vCPUs (AMD EPYC).", "r²SCAN single points at the full cutoff, on the fine mesh with a search for lower electronic states, and on the coarse mesh, in our DFT code (128 atoms): 450 s on 16 vCPUs (AMD EPYC).", "single points in PBEsol, RPBE, optB86b-vdW, in our DFT code (128 atoms): 96 s on 8 vCPUs (AMD EPYC).", "relaxations of a reference crystal or molecule in each functional, in our DFT code, 8 runs (1 to 8 atoms): 5 to 47 s each on 8 vCPUs (AMD EPYC).", "a search for single sites' forms with the learned potential PET-OMat-S 1.0, which only proposes structures (128 atoms): 45 s on 4 vCPUs (Intel Xeon).", "r²SCAN relaxations of one site, in our DFT code (128 atoms): 96 s on 8 vCPUs (AMD EPYC 9755).", "r²SCAN single points at the full cutoff, on the fine mesh with a search for lower electronic states, and on the coarse mesh, in our DFT code (128 atoms): 33 s on one H100.", "single points in PBEsol, RPBE, optB86b-vdW, in our DFT code (128 atoms): 15 s on one H100."]}